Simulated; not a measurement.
{"film": "amorphous La₂Si₂O₇", "guest": "Mn", "charge": "0", "method": "Plane-wave PAW DFT in our DFT code, at Γ, in fixed periodic cells with one added atom of the guest. Many starts were proposed by a learned potential, and r²SCAN found every structure here, with a cutoff of 330 eV, coarse grids and a held total spin. Energies are single points at those structures, with a free spin and the program's search for lower electronic states, in r²SCAN, r²SCAN+rVV10 and PBEsol at 570 eV, and in HSE06 and DD-PBE0 at 510 eV. (The cutoffs are smooth, and the program's warnings quote their upper ends, 10% higher.) Another method may prefer another site, spin or path than r²SCAN's. DD-PBE0 is PBE0 with 1/ε∞ of exact exchange, here 0.31. A full shell with a wide gap was tested for a magnetic state only in r²SCAN. There is no spin–orbit coupling, and no thermal or zero-point term. A cell's highest filled and lowest empty Kohn–Sham levels are given where they lie at the guest, shifted for its images, which can put them outside the gap.", "cells": "The film is modelled by 6 periodic cells, with no surface, which were chosen from 8 for a low energy, a wide gap and few dangling bonds. First the learned potential PET-MAD-S 1.6 quenched them from the melt at a median rate of about 70 K/ps, with springs to keep hot anions from pairing. r²SCAN, in an earlier build of our DFT code, then aged each by keeping whichever of over 100 local disturbances lowered it, and r²SCAN+rVV10 relaxed it to zero stress. This record uses 2 of them.", "check_against_measurements": "This film and charge haven't been checked. In the method's main check, which it missed, singly charged ions' barriers in SiO₂ and As₂Se₃ were about a quarter too low. Six looser comparisons were from 56% too low to 31% too high, and four disputed or doubtful measurements were missed by factors of 2 to 9.", "known_errors": "Cells' barriers scatter by a median 21% of their mean. A missed chain leaves a barrier too high, and a missed site too low. Searched twice as hard from another seed, 11 barriers under 2.8 eV moved by a mean of 7% (37% at worst). Higher ones are usually too high: 11 moved by a mean of 12% (39% at worst), mostly downwards. The RPA, at r²SCAN's structures, differed from 113 full shells' barriers by a mean of 4%, and VASP's r²SCAN from 14 barriers by 1%. In cells four times as large, 9 barriers at charge +1 moved by a mean of 1.4%, and 3 other saddles weren't found again. Real films have rarer and deeper traps, and other defects, than a few small cells do.", "film_alone": {"atoms_in_a_cell": {"La": 20, "O": 70, "Si": 20}, "density_g_per_cm3": 4.71, "r²SCAN_permittivity_at_Γ_as_a_median_of_three_cells": {"static": 13.55, "optical": 3.24}, "gap_at_Γ_eV": {"r²SCAN": 4.78, "r²SCAN+rVV10": 4.72, "PBEsol": 4.19, "HSE06": 6.01, "DD-PBE0": 7.32}}, "definitions": "A cell's barrier is the highest top on the lowest chain of hops found that takes the guest from its lowest site to a site at least 10 Å away, and counts from the lowest site. The search, in r²SCAN, pulled the guest from the low sites in many directions, ran elastic bands between some of them, converged the saddles that mattered, and relaxed to both sides of each. The other methods were run only at the first site and r²SCAN's one or two highest tops, so they can miss their own highest. It's that atom's own barrier, with no field and no other defect. The charge is the whole cell's, and the barrier has no correction for its images. The film's strain energy is that of its atoms as they stand, with the guest taken away, over the untouched film. Its lasting change compares the last site with the first, each emptied and relaxed. Two of the film's atoms count as bonded up to 0.33 Å over their covalent radii's sum, unless both are Si, Ge, B or P and they share two or more N, O or C neighbours. A bond is listed as broken or made only if their distance also changes by over 0.5 Å, and a metal's contacts with metals, Si or Ge aren't listed.", "this_charge's_mean_energy_over_the_stablest_at_mid-gap_eV": {"r²SCAN": 2.33, "HSE06": 2.72}, "methods_spread_percent_of_r²SCAN's": 14, "methods_agree_on_the_cells'_order": true, "rates": {"about": "log₁₀ of the rate a second of such a move, from each method's mean barrier, with an assumed prefactor of 10¹³ a second, no field, and the film and the charge unchanged. An error of 0.2 eV is 1.5 powers of ten at 400 °C.", "100 °C": {"r²SCAN": -24.3, "r²SCAN+rVV10": -24.5, "PBEsol": -20.1, "HSE06": -24.5, "DD-PBE0": -25.4, "r²SCAN's_slowest_and_fastest_cells": [-26.6, -22.0]}, "400 °C": {"r²SCAN": -7.7, "r²SCAN+rVV10": -7.8, "PBEsol": -5.3, "HSE06": -7.8, "DD-PBE0": -8.3, "r²SCAN's_slowest_and_fastest_cells": [-8.9, -6.4]}}, "by_cell": {"cell 1": {"search": "8 paths that a learned potential proposed, 504 pulls (31 of them drawing together atoms of the film that had lost a bond) and 8 bands met 256 sites and 55 converged saddles, in 24,422 force calls, of which the last 7,664 gained little or nothing.", "r²SCAN": {"lowest_site": {"film's_bonds_changed": {"broken": {"La–O": 32, "Si–O": 2}, "made": {"La–O": 36, "Si–O": 1}}, "neighbours_Å": "O 2.02, O 2.06, O 2.13, O 2.32, O 2.38, O 2.54", "guest's_Bader_charge_e": 1.49, "cell's_moment_μB": 5.0, "guest's_Hirshfeld_moment_μB": 4.48, "highest_filled_level": {"over_the_film's_valence_edge_eV": 2.22, "share_on_the_guest": 0.04}, "film's_strain_energy_eV": 6.14, "atoms_within_3.6_Å_of_the_guest_xyz": "O 1.81 0.38 0.81; O 0.21 -0.55 -1.97; O -1.60 1.37 -0.32; O -1.86 -1.39 -0.08; O 0.52 -2.24 0.60; O -1.01 -0.29 2.31; Si -1.09 -2.71 0.39; Si 1.54 -0.25 -2.84; La 1.57 2.65 1.13; La -1.75 0.32 -2.85; La -3.13 0.11 1.29; Si -1.96 2.84 0.29; O 2.83 -0.66 -1.99; Si 1.96 -2.96 0.15; La 2.08 -0.89 2.78"}, "highest_top": {"distance_from_the_lowest_site_Å": 4.9, "film's_bonds_changed_since_then": {"broken": {"La–O": 4}, "made": {"La–O": 1}}, "neighbours_Å": "O 1.96, O 2.02, O 2.05, O 2.12, O 2.44, La 2.96", "guest's_Bader_charge_e": 1.41, "cell's_moment_μB": 5.0, "guest's_Hirshfeld_moment_μB": 4.33, "lowest_empty_level": {"over_the_film's_valence_edge_eV": 3.86, "share_on_the_guest": 0.62}, "film's_strain_energy_eV": 7.38, "atoms_within_3.6_Å_of_the_guest_xyz": "O 0.33 0.28 1.91; O -1.41 -1.09 -0.94; O 0.78 -0.04 -1.89; O -0.91 1.87 -0.44; O 2.13 -1.04 0.59; Si 1.97 0.22 1.59; Si -0.55 -0.89 -2.34; La -2.27 -0.55 1.81; O 2.44 1.58 0.85; La 1.65 2.18 -1.45"}, "hops": [{"top_eV": 1.0, "top_is": "the highest point of a pull or a band, as no saddle converged", "neighbours_at_the_top_Å": "O 1.92, O 1.96, Si 2.52", "next_site_eV": 0.05, "neighbours_there_Å": "O 2.01, O 2.03, O 2.09, O 2.32, O 2.41", "guest_moves_Å": 0.0, "film's_largest_move_Å": 0.6, "lesser_sites_passed": 2}, {"top_eV": 2.05, "neighbours_at_the_top_Å": "O 2.05, O 2.06, O 2.27, O 2.30, O 2.44", "next_site_eV": 1.53, "neighbours_there_Å": "O 2.07, O 2.07, O 2.11, O 2.19, O 2.31", "guest_moves_Å": 3.6, "film's_largest_move_Å": 0.7, "lesser_sites_passed": 3}, {"top_eV": 2.93, "neighbours_at_the_top_Å": "O 1.96, O 2.02, O 2.05, O 2.12, O 2.44, La 2.96", "next_site_eV": 0.62, "neighbours_there_Å": "O 1.97, O 2.04, O 2.06, O 2.15", "guest_moves_Å": 5.4, "film's_largest_move_Å": 1.1, "lesser_sites_passed": 5}, {"top_eV": 1.43, "neighbours_at_the_top_Å": "O 1.97, O 2.04, O 2.06, O 2.13", "next_site_eV": 1.05, "neighbours_there_Å": "O 1.98, O 2.03, O 2.06, O 2.15", "guest_moves_Å": 0.2, "film's_largest_move_Å": 0.9}, {"top_eV": 2.62, "neighbours_at_the_top_Å": "O 1.98, O 2.03, O 2.12, O 2.58, La 3.22", "next_site_eV": 2.28, "neighbours_there_Å": "O 2.04, O 2.05, O 2.06, O 2.16, O 2.58", "guest_moves_Å": 4.2, "film's_largest_move_Å": 2.0, "lesser_sites_passed": 2}], "film's_bonds_changed_at_the_end": {"broken": {"La–O": 11, "Si–O": 1}, "made": {"La–O": 12, "Si–O": 1}}, "lasting_change_in_the_film_eV": -1.08}}, "cell 2": {"search": "8 paths that a learned potential proposed, 489 pulls (28 of them drawing together atoms of the film that had lost a bond) and 11 bands met 245 sites and 82 converged saddles, in 24,319 force calls, of which the last 3,934 gained little or nothing.", "r²SCAN": {"lowest_site": {"film's_bonds_changed": {"broken": {"La–O": 11, "Si–O": 1}, "made": {"La–O": 12}}, "neighbours_Å": "O 1.98, O 2.11, O 2.16, Si 2.50, La 3.44", "guest's_Bader_charge_e": 1.13, "cell's_moment_μB": 5.0, "guest's_Hirshfeld_moment_μB": 4.46, "highest_filled_level": {"over_the_film's_valence_edge_eV": 1.85, "share_on_the_guest": 0.37}, "lowest_empty_level": {"over_the_film's_valence_edge_eV": 4.24, "share_on_the_guest": 0.62}, "film's_strain_energy_eV": 5.27, "atoms_within_3.6_Å_of_the_guest_xyz": "O -0.33 0.61 -1.86; O -1.87 0.70 0.67; O 0.82 1.49 1.32; Si 1.24 -1.55 1.52; O 2.78 -1.18 1.11; Si -2.93 -0.38 1.37; La 1.49 2.69 -1.14; O 2.67 0.57 -1.86; O -2.69 -1.82 0.64; La -2.52 1.60 -1.53; O 0.81 -1.08 3.09; O -0.82 3.21 -0.79; La -0.99 -3.30 0.12; La -1.19 1.87 2.66; O 0.90 -3.14 -1.34"}, "highest_top": {"distance_from_the_lowest_site_Å": 8.5, "film's_bonds_changed_since_then": {"broken": {"La–O": 6, "Si–O": 1}, "made": {"La–O": 4, "Si–Si": 1}}, "neighbours_Å": "O 1.90, O 2.03, O 2.03, O 2.50, La 2.97", "guest's_Bader_charge_e": 1.42, "cell's_moment_μB": 5.0, "guest's_Hirshfeld_moment_μB": 4.39, "highest_filled_level": {"over_the_film's_valence_edge_eV": 1.04, "share_on_the_guest": 0.51}, "lowest_empty_level": {"over_the_film's_valence_edge_eV": 3.64, "share_on_the_guest": 0.62}, "film's_strain_energy_eV": 9.24, "atoms_within_3.6_Å_of_the_guest_xyz": "O -0.16 0.95 -1.64; O 0.51 -0.86 1.76; O -0.54 1.40 1.37; O -2.00 -1.23 -0.84; Si 0.10 0.53 2.60; O 2.58 -0.52 -0.65; La -0.69 -2.88 0.29; O 1.51 -2.81 -0.66; Si -1.28 1.00 -2.83; La -0.25 3.23 -0.58; Si -3.23 -1.01 0.22; O -2.54 -1.69 1.57; La 1.17 -1.50 -2.87"}, "hops": [{"top_eV": 2.33, "top_is": "the highest point of a pull or a band, as no saddle converged", "neighbours_at_the_top_Å": "O 1.97, O 2.02, O 2.04, Si 2.35", "next_site_eV": 1.67, "neighbours_there_Å": "O 2.02, O 2.05, O 2.22, Si 2.40", "guest_moves_Å": 2.2, "film's_largest_move_Å": 1.5, "lesser_sites_passed": 3}, {"top_eV": 2.21, "neighbours_at_the_top_Å": "O 1.96, O 2.12, Si 2.36, O 2.57", "next_site_eV": 1.66, "neighbours_there_Å": "O 2.00, O 2.04, O 2.09, O 2.22, O 2.38", "guest_moves_Å": 2.5, "film's_largest_move_Å": 1.5, "lesser_sites_passed": 6}, {"top_eV": 2.24, "neighbours_at_the_top_Å": "O 1.99, O 2.00, O 2.10, O 2.26, O 2.45", "next_site_eV": 1.35, "neighbours_there_Å": "O 1.94, O 2.12, O 2.14, O 2.24, O 2.30", "guest_moves_Å": 1.2, "film's_largest_move_Å": 3.0, "lesser_sites_passed": 1}, {"top_eV": 2.3, "neighbours_at_the_top_Å": "O 1.88, O 1.96, O 1.96, O 2.26", "next_site_eV": 1.13, "neighbours_there_Å": "O 2.04, O 2.14, O 2.19, O 2.26, O 2.26, O 2.26", "guest_moves_Å": 5.3, "film's_largest_move_Å": 0.8, "lesser_sites_passed": 2}, {"top_eV": 2.38, "neighbours_at_the_top_Å": "O 1.97, O 1.99, O 2.08, O 2.46", "next_site_eV": 1.16, "neighbours_there_Å": "O 1.95, O 2.10, O 2.17, O 2.19, O 2.27", "guest_moves_Å": 3.4, "film's_largest_move_Å": 1.2}, {"top_eV": 2.6, "neighbours_at_the_top_Å": "O 1.90, O 2.03, O 2.03, O 2.50, La 2.97", "next_site_eV": 1.76, "neighbours_there_Å": "O 2.00, O 2.06, O 2.12, O 2.14", "guest_moves_Å": 6.3, "film's_largest_move_Å": 1.4, "lesser_sites_passed": 4}], "film's_bonds_changed_at_the_end": {"broken": {"La–O": 4}, "made": {"La–O": 5, "Si–Si": 1}}, "lasting_change_in_the_film_eV": -2.26}}}, "run_times": ["further relaxations at one charge, in r²SCAN at the searches' cutoff, in our DFT code, 2 runs (111 atoms): 145 to 155 s each on one H100.", "a stretch of the search for hops, in r²SCAN at the searches' cutoff, in our DFT code, 4 runs (111 atoms): 605 to 4,016 s each on one H100.", "searches for saddles and their ends with a learned potential, and not DFT, 4 runs (111 atoms): 566 to 779 s each on one shared H100.", "saddles from proposed paths, in r²SCAN at the searches' cutoff, in our DFT code, 2 runs (111 atoms): 600 to 630 s each on one H100.", "single points in r²SCAN, with the search for lower states, in our DFT code, 8 runs (110 to 111 atoms): 174 to 1,122 s each on 8 vCPUs (AMD EPYC 9755).", "single points in r²SCAN, then r²SCAN+rVV10, then PBEsol, with the search for lower states, in our DFT code, 4 runs (111 atoms): 334 to 559 s each on 8 vCPUs (AMD EPYC 9755).", "single points in HSE06, then DD-PBE0, with the search for lower states, in our DFT code, 4 runs (111 atoms): 33 to 49 s each on one H100.", "relaxations of the film with the guest taken out, in r²SCAN at the searches' cutoff, in our DFT code, 2 runs (110 atoms): 495 to 897 s each on 4 vCPUs (AMD EPYC 9755).", "bands that could complete a lower chain, in r²SCAN at the searches' cutoff, in our DFT code (111 atoms): 33 s on one H100."]}